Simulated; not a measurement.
{"formula": "Be2SiO4", "space_group": "R-3", "property": "the elastic constants, and the bulk, shear and Young's moduli", "method": {"name": "small strains, starting from the crystal as relaxed in RPBE", "program": "our DFT code", "run_in": "RPBE", "as_run": ["Our DFT code strained the relaxed crystal, in RPBE."], "in_general": "The cell is strained slightly along each independent direction, its atoms are relaxed, and the elastic constants are read from the stresses, in the ground state's own method and magnetic order. The moduli are Hill's means for a dense polycrystal at 0 K. They say how a perfect crystal gives at first, and nothing of when it yields or breaks. Our DFT code, VASP or ABINIT gives the forces and stresses, and our own scripts fit the constants to them. Outside our DFT code they also relax the atoms, and they correct VASP's stress for its cutoff."}, "notes": ["Our DFT code strained the relaxed crystal, in RPBE."], "structure": {"cell": {"a": 12.676, "c": 8.385}, "sites": [["Be", "18f", 0.0153, 0.2097, 0.4156], ["Be", "18f", 0.0163, 0.211, 0.0844], ["Si", "18f", 0.0152, 0.2109, 0.75], ["O", "18f", -0.0003, 0.6667, 0.5835], ["O", "18f", 0.0858, 0.208, 0.5852], ["O", "18f", 0.0875, 0.2092, 0.2496], ["O", "18f", 0.0864, 0.209, 0.915]], "relaxed_in": "RPBE", "starting_structure": "a measured one from the Crystallography Open Database"}, "values": {"bulk_modulus_in_GPa": 166, "shear_modulus_in_GPa": 94, "Young's_modulus_in_GPa": 238}, "notes_on_the_results": {"notes": ["Elastic constants in GPa (atoms relaxed under strains of about 1%, x along a and y in the plane of a and b): C₁₁ = 295, C₁₂ = 119, C₁₃ = 77.7, C₃₃ = 353, C₄₄ = 84.3, C₁₄ = 0.2, C₁₅ = 0.0.", "A polycrystal, by Hill's mean: bulk modulus 166 GPa, shear modulus 94.3 GPa, Young's modulus 238 GPa, Poisson's ratio 0.26."]}, "run_times": {"this_calculation": ["Our DFT code, RPBE relaxation in a fixed cell for the elastic constants, 5 runs (42 atoms, 4×4×4 k-mesh): from 6 s (3 steps) to 41 s (4 steps) on 16 vCPUs, summing to 2.5 min."]}}